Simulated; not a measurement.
{"formula": "TlMo6O17", "space_group": "P-3m1", "property": "band gap", "method": {"name": "HSE06, without phonons or spin–orbit coupling", "program": "dft", "known_error": "In our tests HSE06 left no gap in two magnets that are measured to have one of about 1 eV or more."}, "notes": ["The calculation keeps the crystal's symmetry, so it could miss a gap that needs orbitals or charges to order, or atoms to pair.", "Spin–orbit coupling, which is left out, can open a gap in a partly filled 4d or 5d shell.", "An atomic sphere holds only a third to three quarters of a 4d or 5d ion's spin.", "The remaining notes are on the crystal's structure and ground state.", "r²SCAN+U can choose the wrong magnetic order, or give one to a crystal that really has none.", "A U can give moments to a compound with one d electron that really has none, as it does the metal SrVO₃, and VO₂, whose ions really pair."], "caution": "Some of these results are doubtful; see the notes after them.", "values": {"band_gap_eV": 0.0, "sizes_of_the_largest_moments_within_atomic_spheres_μB": {"Mo": 0.28, "O": 0.12}}, "measured": ["Measured: band gap 0 eV (metallic, no gap)."], "structure": {"cell": {"a": 5.559, "c": 14.046}, "sites": [["Tl", "1a", 0, 0, 0], ["Mo", "2c", 0, 0, 0.2861], ["Mo", "2d", "1/3", "2/3", 0.1409], ["Mo", "2d", "1/3", "2/3", 0.5687], ["O", "2d", "1/3", "2/3", 0.018], ["O", "3f", 0.5, 0, 0.5], ["O", "6i", 0.1588, 0.8412, 0.1817], ["O", "6i", 0.1631, 0.8369, 0.6551]], "relaxed_in": "r²SCAN+U (U = 2.7 eV on Mo)", "starting_structure": "a calculated one from the Materials Project"}, "ground_state": {"method": "r²SCAN+U", "program": "dft", "energy_above_hull_meV_per_atom": 13, "band_gap_eV": 0.0, "band_gap_with_spin_orbit_eV": 0.0, "magnetic_order": "antiferromagnetic"}, "notes_on_the_results": {"notes": ["Those differ slightly, which adds to the error of any difference between the runs, and can by itself fail a check.", "The remaining notes are on the crystal's structure and ground state.", "In its magnetic order, a distortion shifts atoms by up to 0.01 Å, which is averaged out in the structure that is given.", "The ground state's Fermi level lies about 0.9 eV above a gap of about 1.3 eV, with 6 electrons between them for every 48 atoms.", "The crystal comes out as a metal with its U, which suits insulators: a U favours moments, and an order of charges or orbitals that would open a gap can be missed."]}, "run_times": {"this_property": ["HSE06 single point with band energies, 2 runs (48 atoms, 18 k-points, bands at 10 k-points, spin-polarised): 2.4 to 4.1 min each on 32 vCPUs.", "PBEsol+U single point, 3 runs (48 atoms, 4 k-points, spin-polarised): 21 to 36 s each on 4 vCPUs (Intel Xeon), summing to 83 s.", "PBEsol+U search for the lowest filling of the orbitals (48 atoms, 4 k-points, spin-polarised, light settings): 12 min on 4 vCPUs (Intel Xeon).", "PBEsol+U single point (48 atoms, 4 k-points, spin-polarised): 4.0 min on 4 vCPUs (Intel Xeon).", "Together these used 4.6 vCPU-hours."]}}